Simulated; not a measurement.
{"formula": "MnPt9In2", "space_group": "P4/mmm", "property": "relaxed structure and formation energy", "method": {"name": "r²SCAN", "program": "our DFT code", "known_error": "On magnetic metals in our tests, it missed measured formation enthalpies by 0.08 eV per atom and volumes by 2% on average. Its competing phases and elements may have used any of our builds. Put on one zero, their energies agreed within 0.13 meV per atom in nine of ten, but about one magnetic run in fifty ended in another state."}, "notes": ["A learned potential took the relaxation's first steps, and DFT finished it. No distortion of lower symmetry was looked for, except any that an order of spins or orbitals brings, so the crystal may be unstable against one.", "The values with spin–orbit coupling rest on a further run, with no atom moved and the spins started along c. All the others leave it out. In our tests on six compounds, our DFT code and VASP differed by 0.01 eV per atom on average in the coupling's effect on the formation energy.", "The hull is built from a list of measured and predicted phases of these elements, in the same method. Most of those were relaxed by a learned potential and then loosely by DFT, which in a few left the potential's cell as it was.", "In our tests the cohesive energies of 22 transition metals missed by 0.4 eV per atom on average, and a compound carries its elements' errors in proportion.", "The states at the Fermi level are averaged over about 0.1 eV.", "A label such as Pt1 counts that element's sites, in the structure's order.", "The formation energy is relative to antiferromagnetic δ-Mn (lower in r²SCAN than its usual form), fcc Pt and tetragonal In.", "Our list of phases has no other structure of this formula, so none was compared.", "r²SCAN can give a metal moments that are too large, or that the real one lacks, and can choose the wrong order."], "caution": "Some of these results are doubtful; see the notes after them.", "structure": {"cell": {"a": 3.983, "c": 11.934}, "sites": [["Mn", "1a", 0, 0, 0], ["Pt", "1c", 0.5, 0.5, 0], ["Pt", "2e", 0, 0.5, 0.5], ["Pt", "2h", 0.5, 0.5, 0.3301], ["Pt", "4i", 0, 0.5, 0.1595], ["In", "2g", 0, 0, 0.3304]], "relaxed_in": "r²SCAN", "before_relaxation": {"source": "a calculated one from the Alexandria database", "space_group": "P4/mmm", "cell": {"a": 4.014, "c": 11.997}, "sites": [["Mn", "1a", 0, 0, 0], ["Pt", "1c", 0.5, 0.5, 0], ["Pt", "2e", 0, 0.5, 0.5], ["Pt", "2h", 0.5, 0.5, 0.3294], ["Pt", "4i", 0, 0.5, 0.1579], ["In", "2g", 0, 0, 0.3296]]}}, "values": {"formation_energy_eV_per_atom": -0.453, "energy_above_hull_meV_per_atom": 7, "cohesive_energy_eV_per_atom": 5.38, "band_gap_eV": 0.0, "states_at_fermi_level_per_eV_per_atom": 0.85, "unenhanced_sommerfeld_coefficient_mJ_per_K2_per_mol_of_atoms": 1.99, "density_g_per_cm3": 17.9, "volume_Å3_per_atom": 15.78, "magnetic_order": "ferromagnetic", "kind_of_order_is_decided_in_this_method": false, "net_moment_μB_per_formula_unit": 4.61, "formation_energy_with_spin_orbit_eV_per_atom": -0.423, "band_gap_with_spin_orbit_eV": 0.0, "states_at_fermi_level_with_spin_orbit_per_eV_per_atom": 0.8, "dimensions_of_bonding": 3, "is_polar": false, "nearest_neighbours_Å": {"Mn–Pt": 2.75, "Pt–Pt": 2.75, "Pt–In": 2.82}, "neighbours": {"Mn": "12 Pt (8 at 2.75 and 4 at 2.82 Å) [cuboctahedron]", "Pt1": "8 Pt at 2.75 Å and 4 Mn at 2.82 Å [cuboctahedron]", "Pt2": "8 Pt (4 at 2.82 and 4 at 2.84 Å) and 4 In at 2.84 Å [cuboctahedron]", "Pt3": "4 In at 2.82 Å and 8 Pt (4 at 2.84 and 4 at 2.85 Å) [cuboctahedron]", "Pt4": "2 Mn at 2.75 Å, 8 Pt (2 at 2.75, 4 at 2.82 and 2 at 2.85 Å) and 2 In at 2.85 Å [cuboctahedron]", "In": "12 Pt (4 at 2.82, 4 at 2.84 and 4 at 2.85 Å) [cuboctahedron]"}, "shortest_distances_of_other_pairs_Å": {"Mn–In": 3.94, "Mn–Mn": 3.98, "In–In": 3.98}, "lowest_mixture_of_other_formulas": [{"formula": "Pt3In", "space_group": "Pm-3m", "share_of_atoms": 0.667, "formation_energy_eV_per_atom": -0.433, "structure_is_from": "the Materials Project"}, {"formula": "MnPt3", "space_group": "Pm-3m", "share_of_atoms": 0.333, "formation_energy_eV_per_atom": -0.515, "structure_is_from": "the Materials Project"}], "energy_above_that_mixture_meV_per_atom": 7}, "notes_on_the_results": {"notes": ["The relaxed crystal is itself among the listed phases, one from Alexandria.", "The magnetic order is undecided, since the lowest states are too close to rank with confidence."]}, "run_times": {"relaxation_and_ground_state": ["The learned potential PET-OMat, first guess at the structure, which DFT may not use (12 atoms): 9 s on 4 vCPUs (AMD EPYC).", "Our DFT code, r²SCAN single point, 2 runs (12 atoms, spin-polarised): 18 s (50 k-points) and 23 s (256 k-points, light settings) on 4 vCPUs (AMD EPYC).", "Our DFT code, r²SCAN single point, 9 runs (spin-polarised): from 15 s (12 atoms, 486 k-points) to 80 s (48 atoms, 64 k-points, light settings) on 16 vCPUs (AMD EPYC), summing to 4.2 min.", "Our DFT code, r²SCAN relaxation (12 atoms, 196 k-points, spin-polarised, 5 steps): 13 s on 16 vCPUs (AMD EPYC).", "Our DFT code, r²SCAN single point with band energies (12 atoms, 648 k-points, bands at 126 k-points, spin-polarised): 26 s on 16 vCPUs (AMD EPYC).", "Our DFT code, r²SCAN single point with density of states (12 atoms, 150 k-points, 1,200-point k-mesh for the density of states, spin-polarised): 25 s on 16 vCPUs (AMD EPYC).", "Our DFT code, r²SCAN+SOC single point with density of states (12 atoms, 150 k-points, 1,200-point k-mesh for the density of states): 99 s on 16 vCPUs (AMD EPYC).", "Together these used 1.9 vCPU-hours."]}}